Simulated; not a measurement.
{"formula": "Pd2Pt2In", "space_group": "C2/c", "property": "relaxed structure and formation energy", "method": {"name": "r²SCAN", "program": "our DFT code", "known_error": "On alloys and other crystals with few anions or none in our tests, it missed measured formation enthalpies by 0.05 eV per atom and volumes by 1.5% on average. Its competing phases and elements may have used any of our builds. Put on one zero, their energies agreed within 0.13 meV per atom in nine of ten, but about one magnetic run in fifty ended in another state."}, "notes": ["A learned potential took the relaxation's first steps, and DFT finished it. No distortion of lower symmetry was looked for, except any that an order of spins or orbitals brings, so the crystal may be unstable against one.", "The values with spin–orbit coupling rest on a further run, with no atom moved. All the others leave it out. In our tests on six compounds, our DFT code and VASP differed by 0.01 eV per atom on average in the coupling's effect on the formation energy.", "The hull is built from a list of measured and predicted phases of these elements, in the same method. Most of those were relaxed by a learned potential and then loosely by DFT, which in a few left the potential's cell as it was.", "In our tests the cohesive energies of 22 transition metals missed by 0.4 eV per atom on average, and a compound carries its elements' errors in proportion.", "The states at the Fermi level are averaged over about 0.1 eV.", "The formation energy is relative to fcc Pd (ferromagnetic in r²SCAN, unlike the real metal; the moments lower that metal by about 10 meV per Pd atom), fcc Pt and tetragonal In.", "Our list of phases has no other structure of this formula, so none was compared."], "values": {"formation_energy_eV_per_atom": -0.347, "energy_above_hull_meV_per_atom": 50, "cohesive_energy_eV_per_atom": 4.74, "band_gap_eV": 0.0, "states_at_fermi_level_per_eV_per_atom": 0.61, "unenhanced_sommerfeld_coefficient_mJ_per_K2_per_mol_of_atoms": 1.43, "density_g_per_cm3": 14.97, "volume_Å3_per_atom": 15.93, "magnetic_order": "none", "formation_energy_with_spin_orbit_eV_per_atom": -0.334, "band_gap_with_spin_orbit_eV": 0.0, "states_at_fermi_level_with_spin_orbit_per_eV_per_atom": 0.6, "dimensions_of_bonding": 3, "is_polar": false, "nearest_neighbours_Å": {"Pt–Pt": 2.78, "Pd–Pt": 2.79, "Pt–In": 2.81}, "neighbours": {"Pd": "6 Pt at 2.79 to 2.85 Å, 3 Pd (2 at 2.80 and 1 at 2.87 Å) and 3 In (2 at 2.81 and 1 at 2.86 Å) [anticuboctahedron]", "Pt": "3 Pt (1 at 2.78, 1 at 2.81 and 1 at 2.89 Å), 6 Pd at 2.79 to 2.85 Å and 3 In (1 at 2.81, 1 at 2.82 and 1 at 2.86 Å) [anticuboctahedron]", "In": "6 Pt (2 at 2.81, 2 at 2.82 and 2 at 2.86 Å) and 6 Pd (4 at 2.81 and 2 at 2.86 Å) [anticuboctahedron]"}, "lowest_mixture_of_other_formulas": [{"formula": "Pd2Pt3In", "space_group": "Fddd", "share_of_atoms": 0.6, "formation_energy_eV_per_atom": -0.342, "structure_is_by_analogy": true}, {"formula": "Pd3In", "space_group": "I4/mmm", "share_of_atoms": 0.267, "formation_energy_eV_per_atom": -0.503, "structure_is_from": "the Materials Project"}, {"formula": "Pt3In", "space_group": "Pm-3m", "share_of_atoms": 0.133, "formation_energy_eV_per_atom": -0.433, "structure_is_from": "the Materials Project"}], "energy_above_that_mixture_meV_per_atom": 50}, "structure": {"cell": {"a": 9.697, "b": 4.873, "c": 7.35, "beta": 113.51}, "sites": [["Pd", "8f", 0.1998, 0.1704, 0.1515], ["Pt", "8f", 0.1022, 0.3312, 0.4499], ["In", "4e", 0, 0.8297, 0.25]], "relaxed_in": "r²SCAN", "before_relaxation": {"source": "a calculated one from the Open Quantum Materials Database", "space_group": "C2/c", "cell": {"a": 9.771, "b": 4.92, "c": 7.408, "beta": 113.5}, "sites": [["Pd", "8f", 0.1993, 0.1681, 0.1515], ["Pt", "8f", 0.1024, 0.3341, 0.4502], ["In", "4e", 0, 0.8319, 0.25]]}}, "notes_on_the_results": {"notes": ["The relaxed crystal is itself among the listed phases, one from OQMD.", "No lower state came from starting with parallel or opposed spins."]}, "run_times": {"relaxation_and_ground_state": ["The learned potential PET-MAD, first guess at the structure, which DFT may not use (10 atoms): 15 s on 4 vCPUs (AMD EPYC).", "Our DFT code, r²SCAN single point, 12 runs: from 10 s (10 atoms, 60 k-points, spin-polarised) to 80 s (10 atoms, 240 k-points, spin-polarised, light settings) on 4 vCPUs, summing to 6.8 min.", "Our DFT code, r²SCAN relaxation, 2 runs (10 atoms): 34 s (240 k-points, 6 steps) and 56 s (540 k-points, 4 steps) on 4 vCPUs (Intel Xeon).", "Our DFT code, r²SCAN single point with band energies (10 atoms, 288 k-points, bands at 404 k-points): 37 s on 4 vCPUs (AMD EPYC).", "Our DFT code, r²SCAN single point with density of states (10 atoms, 120 k-points, 960-point k-mesh for the density of states): 53 s on 4 vCPUs (Intel Xeon Platinum 8259CL).", "Our DFT code, r²SCAN+SOC single point with density of states (10 atoms, 120 k-points, 960-point k-mesh for the density of states): 35 s on 16 vCPUs (AMD EPYC).", "Together these used 49 vCPU-minutes."]}}